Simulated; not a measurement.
{"formula": "InTi4Se8", "space_group": "F-43m", "property": "Bader charges", "method": {"name": "r²SCAN, with Bader's analysis of the density", "program": "our DFT code", "known_error": "In our tests on over 100 crystals, our DFT code's and VASP's mean charges of an element differed by 0.01 e in the median, and by about 0.3 e at most, in perchlorates, where our DFT code's match a calculation with all the electrons."}, "notes": ["A Bader charge is not an oxidation state: in a salt it's usually smaller, and in an alloy it also counts how the atoms share the space.", "Our own script averages the atoms' charges, and gives any maximum of the density on a bond between two like atoms of a non-metal or metalloid to those atoms.", "The remaining notes are on the crystal's structure and ground state.", "r²SCAN can choose the wrong magnetic order, or give one to a crystal that really has none."], "caution": "The crystal's structure or ground state is in some doubt; see the notes after the results.", "structure": {"cell": {"a": 10.669}, "sites": [["In", "4a", 0, 0, 0], ["Ti", "16e", 0.3904, 0.3904, 0.3904], ["Se", "16e", 0.1392, 0.1392, 0.1392], ["Se", "16e", 0.6249, 0.6249, 0.6249]], "relaxed_in": "r²SCAN", "starting_structure": "a calculated one from the Alexandria database"}, "values": {"mean_charges_e": {"In": 1.15, "Ti": 1.65, "Se": -0.97}, "mean_basin_volumes_Å3": {"In": 20.7, "Ti": 10.3, "Se": 30.2}}, "ground_state": {"method": "r²SCAN", "program": "our DFT code", "energy_above_hull_meV_per_atom": 6, "magnetic_order": "antiferromagnetic"}, "notes_on_the_results": {"notes": ["The remaining notes are on the crystal's structure and ground state.", "Calculated moments can open a gap as narrow as this crystal's in one that is really a metal, as r²SCAN's do in TaSe₂, though a real gap may also be wider."]}, "run_times": {"this_property": ["Our DFT code, r²SCAN single point with Bader charges (26 atoms, 216 k-points, spin-polarised): 2.5 min on 16 vCPUs (Intel Xeon)."]}}